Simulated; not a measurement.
{"formula": "Rb2SiTe2S", "space_group": "P-1", "property": "effective masses", "method": {"name": "r²SCAN+rVV10 without spin–orbit coupling or phonons, as the bare bands' conductivity masses, averaged over each edge's carriers at 300 K", "program": "The DFT code and BoltzTraP2 26.3.1", "known_error": "In our tests against HSE06 with spin–orbit coupling, r²SCAN's mean masses were 8% off for the electrons of 12 semiconductors and 13% off for the holes of nine, which were mostly too light."}, "notes": ["A carrier's mass is the harmonic mean over directions.", "The distance to the next band is the least at one k-point, among the states within 0.1 eV of the edge.", "Spin–orbit coupling on its heavy atoms can change the masses markedly.", "Coordinates of k are in the reciprocal axes of the conventional cell.", "The remaining notes are on the crystal's structure and ground state.", "The gap in r²SCAN+rVV10 is typically 20 to 30% too narrow, by our tests.", "With spin–orbit coupling a gap in r²SCAN+rVV10 is usually too narrow, so it needn't be nearer the real one than the gap without."], "structure": {"cell": {"a": 7.288, "b": 8.01, "c": 9.328, "alpha": 85.47, "beta": 63.93, "gamma": 66.58}, "sites": [["Rb", "2i", 0.1388, 0.0939, 0.1786], ["Rb", "2i", 0.258, 0.3168, 0.6548], ["Si", "2i", 0.4457, 0.4557, 0.168], ["Te", "2i", 0.2084, 0.6933, 0.3993], ["Te", "2i", 0.4093, 0.8605, 0.77], ["S", "2i", 0.2819, 0.4762, 1.0134]], "relaxed_in": "r²SCAN+rVV10", "starting_structure": "a calculated one from the Open Quantum Materials Database"}, "values": {"electron_mass_mₑ": 1.1, "electron_masses_by_direction_mₑ": {"at 19° from [10−1]": 0.7, "at 23° from a": 1.3, "at 26° from [1−1−1]": 1.6}, "electron_density_of_states_mass_mₑ": 1.1, "effective_density_of_conduction_states_at_300_K_per_cm3": 2.9e+19, "conduction_bottom_at": "zone-boundary point k = (0, 0.5, 0)", "distance_to_the_next_conduction_band_eV": 0.4, "hole_mass_mₑ": 2.0, "hole_masses_by_direction_mₑ": {"at 18° from a": 1.1, "at 8° from the normal to the ac plane": 3.0, "at 17° from the normal to the ab plane": 3.5}, "hole_density_of_states_mass_mₑ": 2.3, "effective_density_of_valence_states_at_300_K_per_cm3": 8.6e+19, "valence_top_at": "zone-boundary point k = (0, 0.5, 0)", "distance_to_the_next_valence_band_eV": 0.03}, "ground_state": {"method": "r²SCAN+rVV10", "program": "dft", "energy_above_hull_meV_per_atom": 10, "magnetic_order": "none"}, "run_times": {"this_property": ["r²SCAN+rVV10 single point with band energies, 5 runs (12 atoms, 24 k-points): from 11 s (bands at 270 k-points) to 38 s (bands at 320 k-points) on 16 vCPUs, summing to 2.1 min.", "BoltzTraP2, band interpolation and Boltzmann transport (12 atoms, 7 bands, 574 irreducible k-points): 5 s on 4 vCPUs (AMD EPYC).", "Together these used 34 vCPU-minutes."]}}